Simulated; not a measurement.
{"formula": "Y", "space_group": "P6_3/mmc", "property": "the elastic constants, and the bulk, shear and Young's moduli, in a hybrid", "method": {"name": "small strains in a hybrid, starting from the crystal as relaxed in PBE0", "program": "dft", "run_in": "PBE0", "in_general": "The crystal is strained slightly along each independent direction, in the hybrid that relaxed it and its own magnetic order. Each cell's atoms are relaxed on a coarse k-mesh, and r²SCAN's change of stress on a fine one corrects for that, except in a magnetic or correlated insulator, or where a strain nearly closes r²SCAN's gap. The moduli are Hill's means at 0 K. The DFT code relaxes the crystal and each strained cell's atoms, and gives the stresses. Our own scripts combine them and fit the constants.", "caveats": ["The DFT code strained the relaxed crystal in PBE0. Its largest moment is 0.40 μB. Its stresses are corrected for a coarse k-mesh by runs of r²SCAN."]}, "caution": "Some of these results are doubtful; see the notes after them.", "structure": {"cell": {"a": 3.652, "c": 5.881}, "sites": [["Y", "2c", "1/3", "2/3", 0.25]], "relaxed_in": "PBE0", "starting_structure": "a measured one from the Crystallography Open Database"}, "values": {"bulk_modulus_in_GPa": 44, "shear_modulus_in_GPa": 33, "Young's_modulus_in_GPa": 80}, "notes_on_the_results": {"notes": ["The DFT code strained the relaxed crystal in PBE0. Its largest moment is 0.40 μB. Its stresses are corrected for a coarse k-mesh by runs of r²SCAN. r²SCAN has next to no gap there, so that correction is rough. With unscreened exchange a metal's shear constants may be further off. HSE06 is poor for d metals. In a magnetic alloy or element, PBE0 has several states of the d orbitals, and one of lower symmetry may lie below this one. In our tests in HSE06 one did in four of eight such metals, by 0.04 to 0.21 eV per atom.", "Elastic constants in GPa (atoms relaxed under strains of about 2%, x along a and y in the plane of a and b): C₁₁ = 89.3, C₁₂ = 30.6, C₁₃ = 13.0, C₃₃ = 102, C₄₄ = 32.2.", "A polycrystal, by Hill's mean: bulk modulus 43.8 GPa, shear modulus 33.3 GPa, Young's modulus 79.7 GPa, Poisson's ratio 0.20.", "With 1,176 k-points on the coarse mesh in place of 847, the bulk and shear moduli are 43.6 and 33.1 GPa, and single strains' stiffnesses move by up to 3%.", "Held at the hybrid's lattice and not its own, and with its atoms relaxed, r²SCAN gives a bulk modulus of 40.7 GPa and a shear modulus of 28.3 GPa."], "on_the_method": {"caveats": ["With 1,176 k-points on the coarse mesh in place of 847, the bulk and shear moduli are 43.6 and 33.1 GPa, and single strains' stiffnesses move by up to 3%.", "r²SCAN has next to no gap there, so that correction is rough. With unscreened exchange a metal's shear constants may be further off. HSE06 is poor for d metals. In a magnetic alloy or element, PBE0 has several states of the d orbitals, and one of lower symmetry may lie below this one. In our tests in HSE06 one did in four of eight such metals, by 0.04 to 0.21 eV per atom."]}}, "run_times": {"this_calculation": ["r²SCAN relaxation in a fixed cell for the elastic constants, 5 runs (2 atoms, 6,776 k-points, spin-polarised): from 16 s (1 step) to 3.1 min (4 steps) on 16 vCPUs, summing to 6.9 min.", "PBE0 relaxation in a fixed cell for the elastic constants, 5 runs (2 atoms, 847 k-points, spin-polarised): from 1.7 min (1 step) to 13 min (2 steps) on 16 vCPUs, summing to 33 min.", "r²SCAN single point for the elastic constants, 14 runs (2 atoms, spin-polarised): from 13 s (847 k-points) to 74 s (6,776 k-points) on 4 vCPUs (Intel Xeon), summing to 9.7 min.", "r²SCAN single point for the elastic constants, 2 runs (2 atoms, 6,776 k-points, spin-polarised): 40 to 51 s each on 16 vCPUs.", "PBE0 single point for the elastic constants, 4 runs (2 atoms, 1,176 k-points, spin-polarised): 2.7 to 20 min each on 16 vCPUs (Intel Xeon), summing to 40 min.", "Together these used 22 vCPU-hours."]}}